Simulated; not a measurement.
{"formula": "Mn3SnN", "space_group": "Pm-3m", "property": "plasma frequency and Fermi velocity", "method": {"name": "r²SCAN", "program": "The DFT code and BoltzTraP2 26.3.1", "known_error": "In our tests on 28 metals, its plasma frequencies missed the measured ones by 13% in the median and were mostly too high, most of all in the magnets Fe and FeSn, at 1.7 and 2.6 times the measured."}, "notes": ["BoltzTraP2 interpolated the bands from 417 irreducible k-points. The sums over the Fermi surface are at 300 K, without spin–orbit coupling, averaged over magnetic domains. The plasma frequency is Drude's, unscreened. All electrons are taken to have one mean free path λ, which isn't calculated. Correlations that make electrons heavier are left out.", "These are the figures of the magnetic order that is given, and can change much with that order.", "The remaining notes are on the crystal's structure and ground state.", "A non-collinear magnetic order, of which none was calculated, may be lower.", "r²SCAN can give a metal moments that are too large, or that the real one lacks, and can choose the wrong order.", "r²SCAN's large moments on Mn made several metals' volumes over 5% too large in our tests."], "caution": "The crystal's structure or ground state is in some doubt; see the notes after the results.", "values": {"plasma_frequency_eV": 2.74, "rms_fermi_velocity_1e5_m_per_s": 3.65, "resistivity_times_mean_free_path_1e-16_ohm_m2": 26.0}, "structure": {"cell": {"a": 4.087}, "sites": [["Mn", "3c", 0, 0.5, 0.5], ["Sn", "1a", 0, 0, 0], ["N", "1b", 0.5, 0.5, 0.5]], "relaxed_in": "r²SCAN", "starting_structure": "a measured one from the Crystallography Open Database"}, "ground_state": {"method": "r²SCAN", "program": "dft", "energy_above_hull_meV_per_atom": 0, "magnetic_order": "antiferromagnetic", "kind_of_order_is_decided_in_this_method": false}, "notes_on_the_results": {"notes": ["The remaining notes are on the crystal's structure and ground state.", "The magnetic order is undecided, since the lowest states are too close to rank with confidence.", "In its magnetic order, a distortion strains the crystal by up to 2.7%, which is averaged out in the structure that is given."]}, "run_times": {"this_property": ["r²SCAN single point with band energies, 5 runs (10 atoms, 9×9×9 k-mesh, spin-polarised): from 18 s (bands at 189 k-points) to 35 s (bands at 320 k-points) on 16 vCPUs, summing to 2.3 min.", "BoltzTraP2, band interpolation and Boltzmann transport, 3 runs (10 atoms, 10 bands): from 4 s (65 irreducible k-points) to 6 s (417 irreducible k-points) on 4 vCPUs (Intel Xeon), summing to 14 s.", "Together these used 37 vCPU-minutes."]}}